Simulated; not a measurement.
{"formula": "Mo2CoPt", "space_group": "Pmmm", "property": "plasma frequency and Fermi velocity", "method": {"name": "r²SCAN", "program": "The DFT code and BoltzTraP2 26.3.1", "known_error": "In our tests on 28 metals, its plasma frequencies missed the measured ones by 13% in the median and were mostly too high, most of all in the magnets Fe and FeSn, at 1.7 and 2.6 times the measured."}, "notes": ["BoltzTraP2 interpolated the bands from 1956 irreducible k-points. The sums over the Fermi surface are at 300 K, without spin–orbit coupling. The plasma frequency is Drude's, unscreened. All electrons are taken to have one mean free path λ, which isn't calculated. Correlations that make electrons heavier are left out.", "These are the figures of the magnetic order that is given, and can change much with that order.", "The remaining notes are on the crystal's structure and ground state.", "r²SCAN puts the magnetic metals Cr, Fe and Co too low in energy beside many of their compounds, so one that has been made can seem unstable, most of all where that element is among its competing phases.", "r²SCAN can give a metal moments that are too large, or that the real one lacks, and can choose the wrong order."], "structure": {"cell": {"a": 2.698, "b": 3.892, "c": 5.423}, "sites": [["Mo", "2q", 0, 0, 0.2303], ["Co", "1f", 0.5, 0.5, 0], ["Pt", "1h", 0.5, 0.5, 0.5]], "relaxed_in": "r²SCAN", "starting_structure": "a calculated one from the Alexandria database"}, "values": {"plasma_frequency_eV": 4.73, "rms_fermi_velocity_1e5_m_per_s": 5.23, "resistivity_times_mean_free_path_1e-16_ohm_m2": 12.9, "lowest_plasma_frequency_eV": 3.45, "highest_plasma_frequency_eV": 6.01, "resistivity_times_mean_free_path_along_best_axis_1e-16_ohm_m2": 8.83, "resistivity_times_mean_free_path_along_worst_axis_1e-16_ohm_m2": 20.6}, "ground_state": {"method": "r²SCAN", "program": "dft", "energy_above_hull_meV_per_atom": 65, "magnetic_order": "antiferromagnetic"}, "notes_on_the_results": {"notes": ["The plasma frequency is 6.01 eV along a, 4.36 along b and 3.45 along c, with a root mean square of 4.73. On their own k-mesh, these sums have 0.45 states per eV and atom at the Fermi level.", "The resistivity times λ is 8.83 × 10⁻¹⁶ Ω m² along a, 14.3 along b and 20.6 along c, with a harmonic mean of 12.9."]}, "run_times": {"this_property": ["r²SCAN single point with band energies, 10 runs (8 atoms, 880 k-points, spin-polarised): from 27 s (bands at 115 k-points) to 63 s (bands at 320 k-points) on 16 vCPUs (Intel Xeon), summing to 6.6 min.", "BoltzTraP2, band interpolation and Boltzmann transport, 4 runs (8 atoms, 14 bands): from 7 s (115 irreducible k-points) to 28 s (1,956 irreducible k-points) on 4 vCPUs (AMD EPYC), summing to 58 s.", "Together these used 1.8 vCPU-hours."]}}